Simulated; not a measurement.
{"formula": "La2PdSi3", "space_group": "Fmmm", "property": "orbital make-up of the electronic states", "method": {"name": "r²SCAN, with Löwdin's projections of the states", "program": "our DFT code", "known_error": "In our tests on 61 crystals, our DFT code and VASP agreed within 0.05 eV on a centre and 1 point on a share nine times in ten, but another choice of orbitals often changes a share by 10 to 60% of itself, and typically moves a centre by 0.1 eV, or by 0.3 for an early metal's d and 0.7 for a metal's p."}, "notes": ["Our DFT code projects the states on free atoms' orbitals, made orthogonal by Löwdin's method, and our own script averages over energy, so counts and shares are approximate.", "A shell's centre is the mean energy of the middle 80% of its filled states, over all its element's atoms, and its marks are the means around their 10% and 90% points. Its count includes its share of the bonds, so a formally empty shell has one too.", "Energies are from the Fermi level, and states are counted down to −12 eV, or −17 for La 5d and Si 3p. A shell may have gaps between its marks, so its centre is a mean and needn't be a level. Weight in a distant band can pull a mark far out, and the centre too.", "Densities of states are of both spins, and are converged to about 5%, except beside narrow peaks and in dips. Those at the Fermi level are averaged over about 0.1 eV, so beside a steep edge they take in its tail.", "The rest of the states lies in shells that aren't named, such as most elements' outer s, or in no orbital, as between the atoms. Most metals' empty p shells aren't projected on, so their neighbours' counts and shares take in part of that weight.", "The d shell of La is wide enough to take in part of the neighbours' states, so its weight in the filled states and at the Fermi level can be too high.", "The f shell of La is empty in the free atom, so its count is mixed in from other states, and its weight in the filled states and at the Fermi level depends much on the projection."], "structure": {"cell": {"a": 8.332, "b": 8.832, "c": 14.389}, "sites": [["La", "8f", 0.25, 0.25, 0.25], ["La", "8h", 0, 0.2463, 0], ["Pd", "8i", 0, 0, 0.333], ["Si", "8i", 0, 0, 0.165], ["Si", "16n", 0.2486, 0, 0.0828]], "relaxed_in": "r²SCAN", "starting_structure": "a calculated one from the Alexandria database"}, "values": {"filled_shells": {"La 5d": {"electrons_per_atom": 2.1, "centre_eV": -2.36, "lower_mark_eV": -7.3, "upper_mark_eV": -0.3}, "La 4f": {"electrons_per_atom": 0.2, "centre_eV": -1.96, "lower_mark_eV": -5.3, "upper_mark_eV": -0.3}, "Pd 4d": {"electrons_per_atom": 9.2, "centre_eV": -3.68, "lower_mark_eV": -4.9, "upper_mark_eV": -2.1}, "Si 3p": {"electrons_per_atom": 2.9, "centre_eV": -3.05, "lower_mark_eV": -6.9, "upper_mark_eV": -0.9}}, "states_at_the_fermi_level_per_eV_per_atom": 0.63, "mean_states_per_eV_per_atom_in_ranges_from_the_fermi_level": {"−1.5 to 0 eV": 0.49, "−0.3 to 0 eV": 0.52, "0 to 0.3 eV": 0.45, "0 to 1.5 eV": 0.44}, "shares_at_the_fermi_level_percent": {"La 5d": 58, "Si 3p": 22, "Pd 4d": 6, "La 4f": 5, "the rest": 10}, "states_at_the_fermi_level_per_eV_per_atom_of_its_element": {"La 5d": 1.1, "La 4f": 0.086, "Pd 4d": 0.23, "Si 3p": 0.28}}, "ground_state": {"method": "r²SCAN", "program": "our DFT code", "energy_above_hull_meV_per_atom": 0, "magnetic_order": "none"}, "notes_on_the_results": {"notes": ["Within 1.5 eV of the Fermi level the density of states, per eV and atom and averaged over about 0.1 eV, is highest (1.03) at the upper end of that range. Within 1.5 eV of the Fermi level it is lowest (0.16) at −0.45 eV."]}, "run_times": {"this_property": ["Our DFT code, r²SCAN single point with density of states (12 atoms, 7×7×7 k-mesh, 12×12×12 k-mesh for the density of states): 52 s on 16 vCPUs (AMD EPYC)."]}}